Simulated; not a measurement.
{"formula": "Y4SiI5", "space_group": "C2/m", "property": "electric field gradients and quadrupole couplings", "method": {"name": "r²SCAN+rVV10", "program": "dft", "known_error": "In our tests on 74 crystals, 83 quadrupole couplings of various elements lay typically 10% from the measured ones, and within 25% four times in five, though small ones can be far off."}, "notes": ["The gradients are for atoms at rest. Vzz is the tensor's principal value of largest size. A coupling is the size of eQVzz/h, for the isotope's tabulated quadrupole moment Q (Stone, IAEA, INDC(NDS)-0833, 2021). A site's number counts its element's sites in the structure's order.", "Spin–orbit coupling is left out, which can move the gradients at and beside I. In our tests it moved some heavy elements' by next to nothing, and Bi's in Bi₂Se₃ by over half."], "caution": "Some of these results are doubtful; see the notes after them.", "structure": {"cell": {"a": 18.84, "b": 4.172, "c": 8.661, "beta": 103.09}, "sites": [["Y", "4i", 0.1468, 0, 0.0757], ["Y", "4i", 0.4994, 0, 0.7885], ["Si", "2a", 0, 0, 0], ["I", "2c", 0, 0, 0.5], ["I", "4i", 0.328, 0, 0.1747], ["I", "4i", 0.331, 0, 0.6566]], "relaxed_in": "r²SCAN+rVV10", "starting_structure": "a calculated one, made by putting other elements into a structure from the Materials Project or the Crystallography Open Database and relaxing it with the learned potential PET-OMat"}, "values": {"sites": {"Y1": {"Vzz_1e21_V_per_m2": -3.55, "asymmetry": 0.03}, "Y2": {"Vzz_1e21_V_per_m2": 4.71, "asymmetry": 0.57}, "Si": {"Vzz_1e21_V_per_m2": 0.71, "asymmetry": 0.75}, "I1": {"Vzz_1e21_V_per_m2": -24.6, "asymmetry": 0.25, "Vzz_axis": "at 89° to its shortest bond (to Y)", "isotope": "127I", "quadrupole_coupling_size_MHz": 410, "highest_NQR_line_MHz": 121}, "I2": {"Vzz_1e21_V_per_m2": 8.63, "asymmetry": 0.32, "Vzz_axis": "along a (towards a neighbouring Y)", "isotope": "127I", "quadrupole_coupling_size_MHz": 144, "highest_NQR_line_MHz": 42.2}, "I3": {"Vzz_1e21_V_per_m2": 3.74, "asymmetry": 0.26, "Vzz_axis": "at 43° to its shortest bond (to Y)", "isotope": "127I", "quadrupole_coupling_size_MHz": 62.2, "highest_NQR_line_MHz": 18.4}}}, "ground_state": {"method": "r²SCAN+rVV10", "program": "dft", "energy_above_hull_meV_per_atom": 0, "magnetic_order": "none"}, "notes_on_the_results": {"notes": ["By Löwdin's projections, I1's p orbital along the axis of Vzz holds 1.91 electrons, and the two across it 1.73 each on average; I2's p orbital along the axis of Vzz holds 1.72 electrons, and the two across it 1.77 each on average; I3's p orbital along the axis of Vzz holds 1.75 electrons, and the two across it 1.76 each on average. These counts move charge from anions to cations, so they compare only between sites with like neighbours, and to about 0.03 electron. In our tests an imbalance of under 0.2 electron followed the gradient poorly.", "At Y1, Y2 and Si, a coarser mesh of k-points may change the gradient by up to a quarter, or by 0.04 × 10²¹ V/m² where it is small."]}, "run_times": {"this_property": ["r²SCAN+rVV10 single point with electric field gradients, 2 runs (10 atoms): 56 s (1,280 k-points) and 62 s (648 k-points) on 16 vCPUs (Intel Xeon).", "r²SCAN+rVV10 single point (10 atoms, 288 k-points): 23 s on 16 vCPUs (Intel Xeon).", "Together these used 38 vCPU-minutes."]}}